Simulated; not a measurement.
{"formula": "VMoRhIr", "space_group": "Pmmm", "property": "electric field gradients and quadrupole couplings", "method": {"name": "r²SCAN", "program": "dft", "known_error": "These runs use's own PAW data, which differ from the ground state's."}, "notes": ["The gradients are for atoms at rest. Vzz is the tensor's principal value of largest size. A coupling is the size of eQVzz/h, for the isotope's tabulated quadrupole moment Q (Stone, IAEA, INDC(NDS)-0833, 2021).", "Spin–orbit coupling is left out, which can move the gradients at and beside Ir. In our tests it moved some heavy elements' by next to nothing, and Bi's in Bi₂Se₃ by over half."], "caution": "Some of these results are doubtful; see the notes after them.", "values": {"sites": {"V": {"Vzz_1e21_V_per_m2": 1.67, "asymmetry": 0.64, "isotope": "51V", "quadrupole_coupling_size_MHz": 2.09, "highest_NQR_line_MHz": 0.429}, "Mo": {"Vzz_1e21_V_per_m2": -1.28, "asymmetry": 0.56, "isotope": "95Mo", "quadrupole_coupling_size_MHz": 0.683, "highest_NQR_line_MHz": 0.194}, "Rh": {"Vzz_1e21_V_per_m2": 3.33, "asymmetry": 0.17}, "Ir": {"Vzz_1e21_V_per_m2": 3.84, "asymmetry": 0.49, "Vzz_axis": "along a", "isotope": "191Ir", "quadrupole_coupling_size_MHz": 75.8, "highest_NQR_line_MHz": 39.4}}}, "structure": {"cell": {"a": 3.796, "b": 3.85, "c": 3.854}, "sites": [["V", "1a", 0, 0, 0], ["Mo", "1g", 0, 0.5, 0.5], ["Rh", "1f", 0.5, 0.5, 0], ["Ir", "1d", 0.5, 0, 0.5]], "relaxed_in": "r²SCAN", "starting_structure": "a calculated one from the Alexandria database"}, "ground_state": {"method": "r²SCAN", "program": "dft", "energy_above_hull_meV_per_atom": 43, "magnetic_order": "none"}, "notes_on_the_results": {"notes": ["By Löwdin's projections in the DFT code, Ir's d orbitals hold 7.90 electrons, and dxy + dx²−y² − (dxz + dyz)/2 − dz² is +0.03, with z along the axis of Vzz. These counts move charge from anions to cations, so they compare only between sites with like neighbours, and to about 0.03 electron. A positive imbalance makes Vzz more positive, but uneven p orbitals, which aren't counted, often outweigh it.", "The gradient at Ir is less sure than the known error says.", "At V, Mo and Rh, a coarser mesh of k-points may change the gradient by up to a quarter, or by 0.04 × 10²¹ V/m² where it is small."]}, "run_times": {"this_property": ["r²SCAN single point with electric field gradients (4 atoms, 17,640 k-points): 3.5 min on 4 vCPUs (Intel Xeon).", "r²SCAN single point with electric field gradients on a coarser k-mesh as a check (4 atoms, 6,750 k-points): 1.9 min on 4 vCPUs (Intel Xeon).", "r²SCAN single point (4 atoms, 3,456 k-points): 37 s on 4 vCPUs (AMD EPYC).", "Together these used 24 vCPU-minutes."]}}